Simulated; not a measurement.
{"material": "Mg₂Y on Si(111)", "family": "metallic compounds on silicon and germanium", "design": {"semiconductor": "Si", "face": "(111)", "contact": "Mg2Y"}, "name": "Mg₂Y on Si(111)", "semiconductor": "Si", "semiconductor_face": "(111)", "contact": "Mg2Y", "contact_structure": "relaxed from COD 1538856", "contact_space_group": "P6_3/mmc", "spin": "none, so any magnetic order is left out", "terminating_element": null, "segregated_element": null, "method": "Periodic cells of alternating semiconductor and contact, each with two interfaces and its own orientation of the contact, which takes the strain. The learned potential PET-MAD chose each cell's endings and arrangement. Our DFT code then relaxed all but the semiconductor's middle in r²SCAN (PAW, 480 eV). A barrier joins r²SCAN's Fermi level to the bulk's HSE06 band edges through the electrostatic potential in that middle, with spin–orbit coupling in the valence edge. It and the interface energy are means of the cell's two interfaces. The interface energy is against the bulk semiconductor and the strained contact, whose strain energy is the learned potential's, at the chemical potentials given, which are in the middle of any range that is left free, and against the pure element for any added atoms. That with no reservoir has each cell at the potentials that favour it least, of those that the two crystals allow. A relaxation has settled once its forces are under 0.12 eV/Å and the next step promises under 0.03 eV, or once they are under 0.35 eV/Å and two steps have gained under 0.03 eV.", "check_against_measurements": {"summary": "This method failed its comparison with measurements on such contacts. Against published barriers of 12 compound contacts on Si and Ge, half of them sputtered nitrides and most with one reading, it was 0.30 eV off (root mean square). The difference between two contacts was 0.36 eV off, which is worse than the 0.26 eV of predicting none, and had the right sign in only 7 of 18 pairs that differ by 0.2 eV or more. Three of the nitrides, including the worst miss, had an amorphous layer at the interface, which the calculation lacks, but it fails without them too. SiGe and interface energies are unchecked. So these values are this method's, and aren't known to be a real contact's.", "properties": {}}, "notes": ["every interface is clean and at 0 K; the search lets the outer 3 to 4 Å of each crystal mix, which for a reactive metal can take up most or all of the contact, as that may be only 11 Å thick", "the search is short and can miss the lowest arrangement, and the barriers have no image lowering or band bending", "the k-mesh is shifted to leave out the zone's centre, so states at a band's very edge aren't sampled; a negative barrier means that the Fermi level lies in the band, and its size is rough", "VASP supplied the band edges' small steps from the k-mesh to the true extrema, and the spin–orbit shift"], "caution": "Some of these results are doubtful; see the notes after them.", "electron_barrier_eV": 0.25, "hole_barrier_eV": 0.87, "hse06_band_gap_eV": 1.12, "interface_energy_J_per_m2": -0.17, "interface_energy_with_no_reservoir_J_per_m2": -0.08, "values_are": "means over the cells", "cells_without_a_result": 0, "barrier_standard_error_eV": 0.14, "barrier_standard_error_is": "from the 0.14 eV by which such a contact's cells usually scatter", "chemical_potentials_against_the_elements_eV": {"Si": 0.0, "Mg": -0.09, "Y": -0.18}, "cells": [{"contact_face": "(0001)", "contact_strains_percent": [-2.9, -2.9], "area_angstrom2": 89.7, "formula": "Mg39Si111Y25", "electron_barrier_eV": 0.25, "hole_barrier_eV": 0.87, "interface_energy_J_per_m2": -0.17, "k_mesh": [4, 4, 1], "largest_force_eV_per_angstrom": 0.049, "relaxation_settled": true, "thickest_mixed_layer_angstrom": 1.4, "contact_atoms": 64, "contact_atoms_over_3.6_angstrom_from_the_semiconductors": 45, "structure_from_the_learned_potential": {"lattice_angstrom": [[-1.923, 9.993, 0.0], [-7.693, -6.662, 0.0], [3.802, 2.282, 42.55]], "species": ["Mg", "Mg", "Mg", "Mg", "Mg", "Mg", "Mg", "Mg", "Mg", "Y", "Y", "Y", "Mg", "Mg", "Mg", "Y", "Y", "Si", "Si", "Si", "Si", "Si", "Si", "Si", "Si", "Si", "Si", "Si", "Si", "Si", "Si", "Si", "Si", "Si", "Si", "Si", "Si", "Si", "Si", "Si", "Si", "Si", "Si", "Si", "Si", "Si", "Si", "Si", "Si", "Si", "Si", "Si", "Si", "Si", "Si", "Si", "Si", "Si", "Si", "Si", "Si", "Si", "Si", "Si", "Si", "Si", "Si", "Si", "Si", "Si", "Si", "Si", "Si", "Si", "Si", "Si", "Si", "Si", "Si", "Si", "Si", "Si", "Si", "Si", "Si", "Si", "Si", "Si", "Si", "Si", "Si", "Si", "Si", "Si", "Si", "Si", "Si", "Si", "Si", "Si", "Si", "Si", "Si", "Si", "Si", "Si", "Si", "Si", "Si", "Si", "Si", "Si", "Si", "Si", "Si", "Si", "Si", "Si", "Y", "Si", "Si", "Si", "Y", "Si", "Si", "Si", "Si", "Si", "Si", "Si", "Y", "Y", "Y", "Mg", "Mg", "Mg", "Y", "Y", "Y", "Mg", "Mg", "Mg", "Mg", "Mg", "Mg", "Mg", "Mg", "Mg", "Y", "Y", "Y", "Mg", "Mg", "Mg", "Y", "Y", "Y", "Mg", "Mg", "Mg", "Mg", "Mg", "Mg", "Mg", "Mg", "Mg", "Y", "Y", "Y", "Mg", "Mg", "Mg", "Y", "Y", "Y"], "cartesian_positions_angstrom": [[-5.117, 5.571, -16.19], [-2.224, -1.668, -16.187], [-2.244, 6.11, -16.185], [-7.963, -2.787, -16.154], [-6.119, -5.018, -16.159], [-1.275, 1.161, -16.157], [-6.136, 2.73, -16.123], [-6.97, -0.014, -16.12], [-4.173, 0.637, -16.12], [-5.605, -2.817, -13.773], [-9.236, 2.94, -13.781], [-2.432, 3.213, -13.775], [-6.092, 4.255, -13.685], [-8.305, -0.74, -13.675], [-2.87, -0.166, -13.68], [-3.836, 6.666, -13.385], [-5.754, 1.115, -13.064], [-7.68, -4.444, -11.768], [-1.816, -1.116, -11.425], [-5.802, 5.635, -11.425], [-1.964, 5.47, -11.424], [-3.784, 2.222, -11.398], [-7.707, 2.259, -11.399], [-5.787, -1.151, -11.396], [-5.854, -3.362, -10.616], [-1.834, 3.263, -10.613], [-7.658, -6.566, -10.615], [-7.72, -0.005, -10.6], [-5.745, 3.364, -10.605], [-3.816, -0.029, -10.605], [-3.836, 6.662, -10.511], [-5.792, -3.332, -8.252], [-1.898, 3.308, -8.25], [-9.597, 3.36, -8.251], [-7.686, 0.007, -8.24], [-5.761, 3.328, -8.243], [-3.848, 0.003, -8.244], [-3.842, 6.663, -8.188], [-1.907, 7.793, -7.467], [-3.831, 4.422, -7.468], [-3.863, -2.216, -7.468], [-5.765, 1.112, -7.462], [-7.695, -2.213, -7.459], [-7.676, 4.448, -7.46], [-1.919, 1.1, -7.46], [-7.693, -2.221, -5.104], [-1.923, 7.773, -5.104], [-5.77, 1.11, -5.104], [-7.693, 4.442, -5.104], [-1.923, 1.11, -5.104], [-3.846, 4.442, -5.104], [-3.846, -2.221, -5.104], [-5.77, -1.11, -4.318], [-7.693, 2.221, -4.318], [-3.846, 2.221, -4.318], [-5.77, 5.552, -4.318], [-7.693, -4.442, -4.318], [-1.923, 5.552, -4.318], [-1.923, -1.11, -4.318], [-5.77, -1.11, -1.963], [-7.693, 2.221, -1.963], [-3.846, 2.221, -1.963], [-5.77, 5.552, -1.963], [-7.693, -4.442, -1.963], [-1.923, 5.552, -1.963], [-1.923, -1.11, -1.963], [-3.846, 0.0, -1.178], [-5.77, 3.331, -1.178], [-1.923, 3.331, -1.178], [-3.846, 6.662, -1.178], [-5.77, -3.331, -1.178], [-7.693, 0.0, -1.178], [-1.923, 9.993, -1.178], [-3.846, 0.0, 1.178], [-5.77, 3.331, 1.178], [-1.923, 3.331, 1.178], [-3.846, 6.662, 1.178], [-5.77, -3.331, 1.178], [-7.693, 0.0, 1.178], [-1.923, 9.993, 1.178], [-1.923, 1.11, 1.963], [-3.846, 4.442, 1.963], [-7.693, -2.221, 1.963], [-1.923, 7.773, 1.963], [-3.846, -2.221, 1.963], [-5.77, 1.11, 1.963], [-7.693, 4.442, 1.963], [-1.923, 1.11, 4.318], [-3.846, 4.442, 4.318], [-7.693, -2.221, 4.318], [-1.923, 7.773, 4.318], [-3.846, -2.221, 4.318], [-5.77, 1.11, 4.318], [-7.693, 4.442, 4.318], [-7.693, -4.442, 5.104], [-1.923, 5.552, 5.104], [-5.77, -1.11, 5.104], [-7.693, 2.221, 5.104], [-1.923, -1.11, 5.104], [-3.846, 2.221, 5.104], [-5.77, 5.552, 5.104], [-7.683, 2.285, 7.359], [-7.672, -4.444, 7.464], [-5.763, 5.555, 7.464], [-5.777, -1.128, 7.475], [-1.982, -1.098, 7.48], [-3.909, 2.23, 7.484], [-1.921, 5.549, 7.554], [-0.015, -0.032, 8.138], [-7.647, 0.103, 8.204], [-5.823, 3.364, 8.297], [-5.749, -3.351, 8.304], [-3.87, 6.691, 8.32], [-3.925, 0.002, 8.345], [-1.916, 3.233, 8.349], [-7.302, 1.382, 10.208], [-9.224, 2.871, 10.38], [-1.604, 2.541, 10.622], [-1.396, 5.591, 10.661], [-5.604, -3.601, 10.674], [-4.051, 6.939, 10.668], [-4.305, -0.334, 10.684], [-4.671, 2.633, 10.793], [-7.3, -5.046, 11.501], [-3.049, 8.672, 11.891], [-6.321, 0.052, 11.928], [-2.634, 0.704, 11.953], [-6.386, 4.779, 12.014], [-6.912, -2.307, 12.128], [-3.978, 5.153, 12.152], [-3.915, -2.302, 12.767], [-7.849, 2.368, 12.942], [-1.895, 3.334, 13.31], [-4.583, 1.199, 13.849], [-2.533, 6.719, 13.836], [-6.373, -4.35, 13.96], [-1.345, 0.026, 14.506], [-7.065, -1.001, 14.61], [-5.206, 4.505, 14.647], [-4.196, -0.512, 16.359], [-4.231, 7.297, 16.367], [-9.005, 1.203, 16.382], [-8.062, 3.916, 16.415], [-6.17, 1.74, 16.417], [-3.219, 2.295, 16.419], [-2.277, 5.03, 16.432], [-8.081, -3.812, 16.442], [-5.135, -3.239, 16.462], [-7.094, -1.045, 18.283], [-1.333, 0.058, 18.264], [-5.161, 4.502, 18.289], [-2.604, 6.725, 18.919], [-4.52, 1.176, 18.921], [-6.462, -4.383, 18.937], [-1.959, 3.391, 19.575], [-3.888, -2.158, 19.538], [-7.738, 2.284, 19.538], [-6.776, -2.674, 21.428], [-2.931, 8.423, 21.411], [-4.852, 2.878, 21.42], [-5.832, 0.043, 21.413], [-7.761, -5.513, 21.427], [-3.913, 5.592, 21.426], [-8.659, -0.502, 21.422], [-2.89, 0.608, 21.424], [-6.742, 5.053, 21.421], [-1.961, 3.398, 23.311], [-3.886, -2.155, 23.275], [-7.731, 2.287, 23.261], [-2.596, 6.716, 23.906], [-4.514, 1.19, 23.907], [-6.463, -4.37, 23.911], [-7.074, -1.028, 24.598], [-1.316, 0.047, 24.597], [-5.186, 4.516, 24.596]]}, "structure_relaxed_in_r2scan": {"lattice_angstrom": [[-1.923, 9.993, 0.0], [-7.693, -6.662, 0.0], [3.781, 2.282, 42.523]], "species": ["Mg", "Mg", "Mg", "Mg", "Mg", "Mg", "Mg", "Mg", "Mg", "Y", "Y", "Y", "Mg", "Mg", "Mg", "Y", "Y", "Si", "Si", "Si", "Si", "Si", "Si", "Si", "Si", "Si", "Si", "Si", "Si", "Si", "Si", "Si", "Si", "Si", "Si", "Si", "Si", "Si", "Si", "Si", "Si", "Si", "Si", "Si", "Si", "Si", "Si", "Si", "Si", "Si", "Si", "Si", "Si", "Si", "Si", "Si", "Si", "Si", "Si", "Si", "Si", "Si", "Si", "Si", "Si", "Si", "Si", "Si", "Si", "Si", "Si", "Si", "Si", "Si", "Si", "Si", "Si", "Si", "Si", "Si", "Si", "Si", "Si", "Si", "Si", "Si", "Si", "Si", "Si", "Si", "Si", "Si", "Si", "Si", "Si", "Si", "Si", "Si", "Si", "Si", "Si", "Si", "Si", "Si", "Si", "Si", "Si", "Si", "Si", "Si", "Si", "Si", "Si", "Si", "Si", "Si", "Si", "Si", "Y", "Si", "Si", "Si", "Y", "Si", "Si", "Si", "Si", "Si", "Si", "Si", "Y", "Y", "Y", "Mg", "Mg", "Mg", "Y", "Y", "Y", "Mg", "Mg", "Mg", "Mg", "Mg", "Mg", "Mg", "Mg", "Mg", "Y", "Y", "Y", "Mg", "Mg", "Mg", "Y", "Y", "Y", "Mg", "Mg", "Mg", "Mg", "Mg", "Mg", "Mg", "Mg", "Mg", "Y", "Y", "Y", "Mg", "Mg", "Mg", "Y", "Y", "Y"], "cartesian_positions_angstrom": [[-5.133, 5.588, -16.195], [-2.196, -1.662, -16.194], [-2.258, 6.081, -16.208], [-7.957, -2.791, -16.172], [-6.124, -5.025, -16.176], [-1.275, 1.164, -16.165], [-6.132, 2.722, -16.108], [-6.964, -0.013, -16.105], [-4.176, 0.643, -16.119], [-5.641, -2.835, -13.751], [-9.249, 2.971, -13.757], [-2.392, 3.199, -13.754], [-6.084, 4.25, -13.678], [-8.333, -0.719, -13.682], [-2.878, -0.185, -13.682], [-3.846, 6.667, -13.408], [-5.77, 1.107, -13.063], [-7.692, -4.442, -11.791], [-1.829, -1.115, -11.428], [-5.807, 5.627, -11.421], [-1.964, 5.483, -11.423], [-3.807, 2.223, -11.39], [-7.709, 2.241, -11.381], [-5.772, -1.14, -11.384], [-5.863, -3.368, -10.622], [-1.836, 3.266, -10.625], [-7.666, -6.561, -10.623], [-7.722, -0.021, -10.585], [-5.758, 3.364, -10.594], [-3.802, -0.024, -10.59], [-3.842, 6.662, -10.519], [-5.793, -3.329, -8.259], [-1.908, 3.309, -8.261], [-9.598, 3.355, -8.26], [-7.688, -0.0, -8.233], [-5.766, 3.331, -8.24], [-3.842, 0.001, -8.236], [-3.842, 6.663, -8.191], [-1.908, 7.791, -7.467], [-3.832, 4.424, -7.467], [-3.863, -2.22, -7.466], [-5.764, 1.111, -7.458], [-7.699, -2.22, -7.458], [-7.682, 4.45, -7.459], [-1.916, 1.102, -7.459], [-7.693, -2.221, -5.104], [-1.923, 7.773, -5.104], [-5.77, 1.11, -5.104], [-7.693, 4.442, -5.104], [-1.923, 1.11, -5.104], [-3.846, 4.442, -5.104], [-3.846, -2.221, -5.104], [-5.77, -1.11, -4.318], [-7.693, 2.221, -4.318], [-3.846, 2.221, -4.318], [-5.77, 5.552, -4.318], [-7.693, -4.442, -4.318], [-1.923, 5.552, -4.318], [-1.923, -1.11, -4.318], [-5.77, -1.11, -1.963], [-7.693, 2.221, -1.963], [-3.846, 2.221, -1.963], [-5.77, 5.552, -1.963], [-7.693, -4.442, -1.963], [-1.923, 5.552, -1.963], [-1.923, -1.11, -1.963], [-3.846, 0.0, -1.178], [-5.77, 3.331, -1.178], [-1.923, 3.331, -1.178], [-3.846, 6.662, -1.178], [-5.77, -3.331, -1.178], [-7.693, 0.0, -1.178], [-1.923, 9.993, -1.178], [-3.846, 0.0, 1.178], [-5.77, 3.331, 1.178], [-1.923, 3.331, 1.178], [-3.846, 6.662, 1.178], [-5.77, -3.331, 1.178], [-7.693, 0.0, 1.178], [-1.923, 9.993, 1.178], [-1.923, 1.11, 1.963], [-3.846, 4.442, 1.963], [-7.693, -2.221, 1.963], [-1.923, 7.773, 1.963], [-3.846, -2.221, 1.963], [-5.77, 1.11, 1.963], [-7.693, 4.442, 1.963], [-1.923, 1.11, 4.318], [-3.846, 4.442, 4.318], [-7.693, -2.221, 4.318], [-1.923, 7.773, 4.318], [-3.846, -2.221, 4.318], [-5.77, 1.11, 4.318], [-7.693, 4.442, 4.318], [-7.693, -4.442, 5.104], [-1.923, 5.552, 5.104], [-5.77, -1.11, 5.104], [-7.693, 2.221, 5.104], [-1.923, -1.11, 5.104], [-3.846, 2.221, 5.104], [-5.77, 5.552, 5.104], [-7.674, 2.285, 7.356], [-7.665, -4.448, 7.47], [-5.754, 5.544, 7.456], [-5.779, -1.128, 7.484], [-1.985, -1.103, 7.48], [-3.917, 2.232, 7.484], [-1.927, 5.559, 7.556], [-0.01, -0.041, 8.136], [-7.646, 0.113, 8.215], [-5.832, 3.369, 8.305], [-5.738, -3.357, 8.306], [-3.877, 6.693, 8.334], [-3.921, 0.001, 8.35], [-1.912, 3.233, 8.342], [-7.248, 1.391, 10.222], [-9.227, 2.847, 10.384], [-1.6, 2.584, 10.635], [-1.402, 5.654, 10.685], [-5.552, -3.578, 10.671], [-4.09, 6.954, 10.672], [-4.294, -0.335, 10.685], [-4.671, 2.632, 10.791], [-7.28, -5.038, 11.477], [-3.051, 8.655, 11.907], [-6.31, 0.023, 11.927], [-2.618, 0.701, 11.938], [-6.397, 4.747, 11.982], [-6.948, -2.329, 12.094], [-3.986, 5.147, 12.132], [-3.921, -2.297, 12.77], [-7.85, 2.368, 12.913], [-1.898, 3.32, 13.327], [-4.59, 1.219, 13.828], [-2.527, 6.69, 13.826], [-6.373, -4.349, 13.936], [-1.392, -0.005, 14.517], [-7.031, -1.028, 14.588], [-5.221, 4.532, 14.637], [-4.211, -0.514, 16.35], [-4.235, 7.292, 16.36], [-9.006, 1.197, 16.363], [-8.081, 3.902, 16.393], [-6.175, 1.75, 16.413], [-3.241, 2.313, 16.405], [-2.269, 5.032, 16.426], [-8.094, -3.818, 16.422], [-5.14, -3.246, 16.458], [-7.102, -1.042, 18.279], [-1.353, 0.08, 18.253], [-5.165, 4.507, 18.285], [-2.605, 6.732, 18.908], [-4.534, 1.179, 18.912], [-6.452, -4.378, 18.92], [-1.942, 3.379, 19.583], [-3.865, -2.155, 19.522], [-7.73, 2.286, 19.562], [-6.759, -2.674, 21.43], [-2.924, 8.43, 21.394], [-4.847, 2.87, 21.414], [-5.819, 0.038, 21.402], [-7.75, -5.509, 21.412], [-3.902, 5.589, 21.419], [-8.656, -0.5, 21.415], [-2.883, 0.609, 21.422], [-6.731, 5.048, 21.401], [-1.949, 3.399, 23.258], [-3.87, -2.158, 23.233], [-7.719, 2.278, 23.229], [-2.612, 6.719, 23.899], [-4.526, 1.187, 23.904], [-6.462, -4.374, 23.901], [-7.114, -1.033, 24.603], [-1.328, 0.072, 24.594], [-5.198, 4.494, 24.599]]}}], "notes_on_the_results": {"notes": ["a negative interface energy may mean that the two crystals gain by reacting, or may come from where a free chemical potential was put in its range. The barrier is that of the arrangements found, and another search could give a different one", "the search could add or remove atoms at the chemical potentials given, as if from a reservoir, and the interface energy includes what that gained; had the two crystals been their only source, with pure elements left over, the same cells would give −0.08 J/m², or less if those elements reacted in turn"]}, "run_times": ["structure search with the learned potential PET-MAD (175 atoms): 852 s on 16 vCPUs (AMD EPYC).", "r²SCAN relaxation in our DFT code (175 atoms): 158 s on 16 vCPUs (Intel Xeon).", "r²SCAN single point in our DFT code (175 atoms): 1,089 s on 16 vCPUs (Intel Xeon)."]}